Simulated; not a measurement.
{"formula": "Sc3Co2Pd", "space_group": "P4/mmm", "property": "magnetic moments under pressure", "method": {"name": "r²SCAN, from cells of slightly less and more volume with the shape and atoms relaxed, at 0 K", "program": "dft", "known_error": "In our tests of r²SCAN on three strongly magnetic metals, the net moment's fall with pressure was within 12% of the measured one in two of them, but three times too small in YFe₂, and in 29 crystals whose d ln m/d ln V was 1 or more, another meta-GGA found no magnetic order in half, and typically differed by a factor of two in the rest."}, "notes": ["The remaining notes are on the crystal's structure and ground state.", "r²SCAN can give a metal moments that are too large, or that the real one lacks, and can choose the wrong order."], "structure": {"cell": {"a": 3.195, "c": 9.598}, "sites": [["Sc", "1a", 0, 0, 0], ["Sc", "2g", 0, 0, 0.321], ["Co", "2h", 0.5, 0.5, 0.1663], ["Pd", "1d", 0.5, 0.5, 0.5]], "relaxed_in": "r²SCAN", "starting_structure": "a calculated one from the Alexandria database"}, "values": {"log_moment_slope_with_log_volume": 1.66, "hydrostatic_bulk_modulus_GPa": 108}, "ground_state": {"method": "r²SCAN", "program": "dft", "energy_above_hull_meV_per_atom": 0, "magnetic_order": "ferromagnetic"}, "notes_on_the_results": {"notes": ["With 2% less and more volume (steps of 0.02 in ln V), and the shape and atoms relaxed, in the same magnetic order, the pressure changes by +2.26 and −2.07 GPa, which is a bulk modulus of 108 GPa. Each 1% of volume changes a by 0.33% and c by 0.34%.", "The integral of the spin density's size, which is 0.74 μB per atom, changes by −3.35% when squeezed and by +3.31% when stretched, so d ln m/d ln V is 1.66. The net moment changes by +0.007 and −0.008 μB per formula unit."]}, "run_times": {"this_property": ["r²SCAN relaxation in a fixed cell, 5 runs (6 atoms, 968 k-points, spin-polarised): from 6 s (1 step) to 19 s (4 steps) on 16 vCPUs (AMD EPYC), summing to 61 s."]}}